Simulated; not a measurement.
{"formula": "C14H11CsO4", "space_group": "C2/c", "property": "one free layer's structure and bands, and the energy to peel it off the crystal", "method": {"name": "r²SCAN+rVV10, with HSE06 for the gap that is marked so", "program": "dft", "known_error": "In our tests its exfoliation energies lay within the wide scatter of measurements for three crystals and 35% under the one measurement for a fourth, the gaps of 11 monolayers were on average a fifth narrower than tunnelling spectra give on a substrate (which itself narrows them), and the ionisation energies of three dichalcogenides were within 0.15 eV of the usual values on a substrate, so that with the narrow gaps their affinities came out 0.4 to 0.6 eV too large, while wide-gap BN's ionisation energy was 1.5 eV too small. Those tests were all without HSE06."}, "notes": ["The layer's values leave out spin–orbit coupling.", "The shortest contact between the crystal's layers is H–H.", "The layer was relaxed with about 14 Å of vacuum between its images, keeping its symmetry, and wasn't tested for distortions or unstable vibrations. Its cell is converged to about 0.3% by its stress, with any steps made between relaxations in fixed cells.", "The space group and the ground state are the bulk crystal's, as are the sizes of the errors in the later notes, though their warnings about the method hold for the layer too.", "The remaining notes are on the crystal's structure and ground state.", "The gap in r²SCAN+rVV10 is typically 20 to 30% too narrow, by our tests."], "caution": "Some of these results are doubtful; see the notes after them.", "structure": {"free_layer": {"layer_group_in_its_standard_setting": "p2/b11", "cell": {"a": 6.629, "b": 6.97, "gamma": 90.0}, "columns": ["element", "x", "y", "height_Å"], "atoms": [["Cs", 0.25, 0.7741, 0.0], ["Cs", 0.75, 0.2259, 0.0], ["H", 0.4599, 0.7288, -6.953], ["H", 0.9599, 0.2712, -6.953], ["H", 0.2705, 0.0834, -6.49], ["H", 0.7705, 0.9166, -6.49], ["H", 0.2828, 0.5632, -5.102], ["H", 0.7827, 0.4368, -5.102], ["H", 0.4023, 0.0626, -4.169], ["H", 0.9023, 0.9374, -4.169], ["H", 0.4206, 0.579, -2.807], ["H", 0.9206, 0.421, -2.807], ["H", 0.25, 0.328, 0.0], ["H", 0.75, 0.672, 0.0], ["H", 0.0794, 0.579, 2.807], ["H", 0.5794, 0.421, 2.807], ["H", 0.0977, 0.0626, 4.169], ["H", 0.5977, 0.9374, 4.169], ["H", 0.2172, 0.5632, 5.102], ["H", 0.7172, 0.4368, 5.102], ["H", 0.2295, 0.0834, 6.49], ["H", 0.7295, 0.9166, 6.49], ["H", 0.0401, 0.7288, 6.953], ["H", 0.5401, 0.2712, 6.953], ["C", 0.0186, 0.262, -5.943], ["C", 0.5186, 0.738, -5.943], ["C", 0.1928, 0.1567, -5.685], ["C", 0.6928, 0.8433, -5.685], ["C", 0.419, 0.6442, -4.907], ["C", 0.9191, 0.3558, -4.907], ["C", 0.2676, 0.1446, -4.391], ["C", 0.7676, 0.8554, -4.391], ["C", 0.4956, 0.6538, -3.616], ["C", 0.9956, 0.3462, -3.616], ["C", 0.1697, 0.2401, -3.351], ["C", 0.6697, 0.7599, -3.351], ["C", 0.2542, 0.2263, -1.971], ["C", 0.7542, 0.7737, -1.971], ["C", 0.2458, 0.2263, 1.971], ["C", 0.7458, 0.7737, 1.971], ["C", 0.3303, 0.2401, 3.351], ["C", 0.8303, 0.7599, 3.351], ["C", 0.0044, 0.6538, 3.616], ["C", 0.5044, 0.3462, 3.616], ["C", 0.2324, 0.1446, 4.391], ["C", 0.7324, 0.8554, 4.391], ["C", 0.081, 0.6442, 4.907], ["C", 0.581, 0.3558, 4.907], ["C", 0.3072, 0.1567, 5.685], ["C", 0.8072, 0.8433, 5.685], ["C", 0.4814, 0.262, 5.943], ["C", 0.9814, 0.738, 5.943], ["O", 0.391, 0.1119, -1.708], ["O", 0.891, 0.8881, -1.708], ["O", 0.1748, 0.3423, -1.099], ["O", 0.6748, 0.6577, -1.099], ["O", 0.3252, 0.3423, 1.099], ["O", 0.8252, 0.6577, 1.099], ["O", 0.109, 0.1119, 1.708], ["O", 0.609, 0.8881, 1.708]], "relaxed_in": "r²SCAN+rVV10"}, "bulk_crystal": {"cell": {"a": 28.541, "b": 6.985, "c": 6.719, "beta": 100.69}, "sites": [["Cs", "4e", 0, 0.2264, 0.25], ["H", "4e", 0, 0.666, 0.25], ["H", "8f", 0.1033, 0.4402, 0.5253], ["H", "8f", 0.1448, 0.0414, 1.0088], ["H", "8f", 0.1862, 0.4524, 0.4658], ["H", "8f", 0.2285, 0.0563, 0.9551], ["H", "8f", 0.2494, 0.2608, 0.6848], ["C", "8f", 0.0694, 0.2288, 0.8098], ["C", "8f", 0.1191, 0.2394, 0.7706], ["C", "8f", 0.1308, 0.3554, 0.6179], ["C", "8f", 0.1545, 0.1306, 0.891], ["C", "8f", 0.1775, 0.3623, 0.5853], ["C", "8f", 0.2011, 0.1388, 0.8594], ["C", "8f", 0.2127, 0.2544, 0.7069], ["O", "8f", 0.0392, 0.3474, 0.7065], ["O", "8f", 0.0589, 0.114, 0.9346]], "relaxed_in": "r²SCAN+rVV10", "starting_structure": "a measured one from the Crystallography Open Database"}}, "values": {"exfoliation_energy_meV_per_Å2": 12.9, "exfoliation_energy_meV_per_atom": 10, "layer_band_gap_eV": 4.0, "layer_gap_is_direct": true, "layer_valence_top_at": "Γ", "layer_conduction_bottom_at": "Γ", "layer_band_gap_hse06_eV": 4.76, "layer_ionisation_energy_eV": 5.64, "layer_electron_affinity_eV": 1.64, "layer_magnetic_order": "none", "layer_thickness_between_outermost_nuclei_Å": 13.91, "layer_strain_when_freed_percent": {"least": -1.3, "greatest": -0.2}, "layer_spacing_in_the_crystal_Å": 14.02, "shortest_contact_between_layers_Å": 2.4}, "ground_state": {"method": "r²SCAN+rVV10", "program": "dft", "energy_above_hull_meV_per_atom": 146, "magnetic_order": "none"}, "notes_on_the_results": {"notes": ["Where the edges lie is less sure than the gap, since other valleys may come close.", "In HSE06, by the DFT code, at the same positions and without spin–orbit coupling, the layer's gap is 4.76 eV, direct or nearly so. The crystal's gap in HSE06 is 4.77 eV."]}, "run_times": {"this_property": ["r²SCAN+rVV10 single point, 9 runs (60 atoms): from 11 s to 21 s (both of those: 32 k-points) on 16 vCPUs (AMD EPYC), summing to 2.3 min.", "r²SCAN+rVV10 relaxation in a fixed cell, 6 runs (60 atoms): from 35 s (16 k-points, cell with vacuum, 9 steps) to 81 s (16 k-points, cell with vacuum, 12 steps) on 16 vCPUs (AMD EPYC), summing to 5.0 min.", "r²SCAN+rVV10 single point with band energies, 2 runs (60 atoms, 16 k-points, cell with vacuum): 25 s (bands at 10 k-points) and 54 s (bands at 42 k-points) on 16 vCPUs.", "HSE06 single point with band energies (60 atoms, 9 k-points, bands at 3 k-points, cell with vacuum): 41 s on 32 vCPUs (AMD EPYC).", "HSE06 single point with band energies (60 atoms, 9 k-points, bands at 3 k-points): 27 s on 16 vCPUs (AMD EPYC).", "Together these used 2.8 vCPU-hours."]}}